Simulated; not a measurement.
{"formula": "CeNi2Al3", "space_group": "P6/mmm", "property": "sound speeds, the Debye temperature, and rough estimates of the thermal conductivity", "method": {"name": "Christoffel's equation for sound, starting from the crystal as relaxed in r²SCAN", "program": "dft", "run_in": "r²SCAN", "by_quantity": ["Debye temperature, longitudinal speed of sound, transverse speed of sound: r²SCAN, from the elastic constants"], "in_general": "The elastic constants, from strained cells in the ground state's own method, give the speeds and the Debye temperature. Cahill's model gives the conductivity of a glass, and Slack's formula a rough one for the crystal, with no scattering calculated and the anharmonicity guessed from Poisson's ratio. In our test on 51 measured crystals, with r²SCAN's elastic constants, Slack's was typically off by a factor of 2.6, either way. The ground state's own program gives the stresses. Our own scripts fit the elastic constants to them, and apply the published formulas."}, "values": {"longitudinal_sound_speed_of_a_polycrystal_in_km/s": 6.13, "shear_sound_speed_of_a_polycrystal_in_km/s": 3.65, "Debye_mean_of_the_sound_speeds_in_km/s": 4.04, "highest_sound_speed_in_any_direction_in_km/s": 6.35, "lowest_sound_speed_in_any_direction_in_km/s": 3.49, "acoustic_impedance_of_a_polycrystal_in_MRayl": 35.6, "Debye_temperature_from_the_elastic_constants_in_K": 476, "least_lattice_thermal_conductivity_at_300_K_by_Cahill's_model_in_W/(m_K)": 1.01, "lattice_thermal_conductivity_at_300_K_by_Slack's_formula_in_W/(m_K)": null}, "structure": {"cell": {"a": 5.267, "c": 4.023}, "sites": [["Ce", "1a", 0, 0, 0], ["Ni", "2c", "1/3", "2/3", 0], ["Al", "3g", 0.5, 0, 0.5]], "relaxed_in": "r²SCAN", "starting_structure": "a calculated one from the Materials Project"}, "notes_on_the_results": {"notes": ["Sound, from the elastic constants by the DFT code's r²SCAN: in a polycrystal 6.13 km/s lengthwise and 3.65 in shear, from a bulk modulus of 115 GPa, a shear modulus of 77.5 GPa and a density of 5.82 g/cm³. Its acoustic impedance is 35.6 MRayl.", "The three waves' speeds in km/s are 5.89, 3.88 and 3.49 along a; 6.30, 3.88 and 3.88 along c. Over all directions they range from 3.49 to 6.35.", "Debye temperature: 476 K, from a mean speed of 4.04 km/s, which is over the single crystal's directions and weights the slowest waves most.", "Cahill's model gives 1.01 W/(m K) at 300 K for the conductivity that its lattice would have as a glass, which is roughly the least that it could have.", "In r²SCAN it is a metal, whose electrons carry and scatter heat, so Slack's estimate is left out."]}, "run_times": {"this_calculation": ["r²SCAN relaxation in a fixed cell for the elastic constants, 7 runs (12 atoms, 1,768 k-points, spin-polarised): from 92 s (1 step) to 9.9 min (3 steps) on 16 vCPUs, summing to 41 min."]}}